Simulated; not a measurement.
{"formula": "C10H8CdN6S2", "space_group": "Cmce", "property": "point defect", "of": {"defect": "C vacancy", "site": ["C", "16g", 0.1719, 0.1665, 0.1468]}, "method": {"name": "DD-RSH-CAM supercell at one k-point, with the atoms held where r²SCAN+rVV10 left them after a search in PBEsol, and corrected for its size", "program": "VASP 6.6.1, with our DFT code for the band gap and the permittivities, and pydefect 0.10.1 for the correction"}, "notes": ["Only the nearest neighbours are listed, so longer bonds may be left out.", "The remaining notes are on the crystal's structure and ground state.", "The gap in r²SCAN+rVV10 is typically 20 to 30% too narrow, by our tests."], "caution": "Some of these results are doubtful; see the notes after them.", "structure": {"cell": {"a": 9.979, "b": 14.988, "c": 8.576}, "sites": [["Cd", "4a", 0, 0, 0], ["C", "8e", 0.25, 0.0363, 0.25], ["C", "8e", 0.25, 0.2147, 0.25], ["C", "8f", 0, 0.1217, 0.6983], ["C", "16g", 0.1719, 0.1665, 0.1468], ["N", "8f", 0, 0.1167, 0.8363], ["N", "16g", 0.1687, 0.0772, 0.1501], ["H", "8e", 0.25, 0.2868, 0.25], ["H", "8e", 0.25, 0.4639, 0.25], ["H", "16g", 0.1102, 0.1991, 0.0596], ["S", "8f", 0, 0.1307, 0.5114]], "relaxed_in": "r²SCAN+rVV10", "starting_structure": "a measured one from the Crystallography Open Database"}, "values": {"host_band_gap_eV": 4.95, "stable_charges": [0], "further_charges_may_be_stable": true, "transition_levels": []}, "ground_state": {"method": "r²SCAN+rVV10", "program": "our DFT code", "energy_above_hull_meV_per_atom": 245, "magnetic_order": "none"}, "notes_on_the_results": {"notes": ["Charges from +2 to −2 were calculated, in a supercell of 108 atoms whose images lie 10.0 Å apart. There, at one mean-value k-point, away from Γ, VASP relaxed ten defect structures with PBEsol, and then, with r²SCAN+rVV10, the best at each charge that the defect held. A relaxation stops, often at its first step in the second functional, once it is predicted to gain under 4 meV more in the first or 8 meV in the second, and that gain is counted. One that runs out of steps may have up to 50 meV left. The size correction (after Kumagai and Oba) uses a static permittivity of 3.8 to 5.2 by axis. Of three sites it is on the one that is lowest at a charge of 0, by 2.78 and 3.48 eV in PBEsol. Its other charges were started only there, and on another site its levels may differ. Of the four sites that C has, only three were calculated.", "VASP then ran DD-RSH-CAM on three of the defect's structures and on the perfect cell, with the atoms held. Those are the states that were stable in r²SCAN or might become so, and the hybrid hasn't tested any other charge. The valence-band top is the perfect cell's highest level, moved by r²SCAN's step from its k-point to the true top, and the gap of 5.0 eV is DD-RSH-CAM's by our DFT code. DD-RSH-CAM's share of exact exchange falls from 100% at short range to 33% at long range, which is the inverse of the crystal's electronic permittivity, and is half way between at 0.4 Å.", "The defect seems to be neutral at every Fermi level, with no level found in the gap. No positive state was found to be stable in the gap. No negative state was found to be stable in the gap.", "Counting from the valence-band top, the study from r²SCAN+rVV10's energies, in HSE06's gap of 3.2 eV, has no level in the gap.", "At a charge of 0, one H atom nearby moves 1.1 Å, and then has 1 N at 1.02 Å, while 2 other H atoms move 0.6 to 0.8 Å towards the site, and 3 atoms have between them formed 1 H–N bond of 1.02 Å and 1 C–N bond of 1.37 Å.", "The study in r²SCAN has these doubts, which the hybrid hasn't tested. A separate search, for the crystal's doping limits, found this defect lower, with a formation energy at the valence-band top of 5.53 eV at a charge of −2, though perhaps on another site. So a stable charge or a level may be missing or wrong here.", "The remaining notes are on the crystal's structure and ground state.", "Its volume ends 6% smaller than in the measured structure from which it began. The calculation leaves out thermal and zero-point expansion."], "on_the_method": {"known_error": "This sort of defect wasn't checked systematically, but donors' levels deeper than 0.1 eV were 0.4 eV from measured ones on average, and anion vacancies' 0.2 eV."}}, "run_times": {"this_property": ["Our DFT code, r²SCAN DFPT permittivity and Born charges with their ground state (54 atoms, 36 k-points, further k-points of its own for the field's response): 42 s on 16 vCPUs (Intel Xeon).", "Our DFT code, RPA@r²SCAN dielectric matrix at one q-point with its ground state (54 atoms, 1 k-point, 2,675 empty bands, 100 eV screening cutoff): 3.5 min on 16 vCPUs (Intel Xeon).", "Our DFT code, DD-RSH-CAM single point (54 atoms, 3×3×3 k-mesh): 3.2 min on 32 vCPUs (Intel Xeon).", "Our DFT code, DD-RSH-CAM's screened stand-in single point with band energies (54 atoms, 3×3×3 k-mesh, bands at 4 k-points): 4.8 min on 32 vCPUs (Intel Xeon).", "Our DFT code, r²SCAN single point (54 atoms, 16 k-points): 23 s on 4 vCPUs (AMD EPYC).", "Our DFT code, r²SCAN single point (54 atoms, 72 k-points): 13 s on 16 vCPUs (AMD EPYC).", "Our DFT code, r²SCAN single point with band energies, 3 runs (54 atoms, 16 k-points): from 12 s (bands at 14 k-points) to 21 s (bands at 59 k-points) on 16 vCPUs (AMD EPYC), summing to 50 s.", "Our DFT code, HSE06 single point with band energies (54 atoms, 3×3×3 k-mesh, bands at 4 k-points): 5.0 min on 32 vCPUs (Intel Xeon).", "Our DFT code, r²SCAN single point with band energies (54 atoms, 36 k-points, bands at 4 k-points): 11 s on 16 vCPUs (AMD EPYC).", "Our DFT code, r²SCAN DFPT Γ-point phonons, permittivity and Born charges with their ground state (54 atoms, 36 k-points, further k-points of its own for the field's response): 1.7 min on 16 vCPUs (AMD EPYC).", "pydefect, finite-size charge corrections, 12 runs: 2 to 3 s each on 4 vCPUs (AMD EPYC), summing to 27 s.", "Its runs, timed or not, include those on the perfect crystal, and the semilocal search for the defect's structures."]}}